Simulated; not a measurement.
{"property": "migration barrier, by several methods", "host": "HfO2", "host_structure": "monoclinic", "defect": "interstitial Au", "charge": 3, "unpaired_electrons": 0, "definition": "The highest point of the lowest path that was found on which the guest can travel without end in at least one direction, counted from the defect's lowest form (a form is a relaxed local minimum), at a fixed charge and spin. As for diffusion in equilibrium, the path needn't pass through that form, though a guest that starts there has to get out of it first. The guest may take a host atom's site while that atom stays beside it (within 3.3 Å for the lowest form, unless the path has a lower one, and about 4.7 Å on the way, or 0.3 Å more in the larger cell). It leaves out the energy to form the defect, and any trapping at others. That path is r²SCAN's, for travel in all three dimensions, to within about 0.05 eV. A rough first look in r²SCAN tried the charges +3, +1 and −1. This one was taken as the lowest of those over part of the gap. It needn't be the stable one at a given Fermi level.", "in_every_method": "The structures are r²SCAN's, in fixed supercells on the host's r²SCAN lattice, and the other methods' values are at those. A method shares the doubts of those that it builds on. There is no zero-point, thermal or spin–orbit term, and the two functionals have no added dispersion term. The values are for supercells with no spin polarisation, and a state with opposite moments on two parts of the defect can be lower. A charged cell has a uniform background, and no correction, which would nearly cancel in a barrier.", "check_against_measurements": "The only measured barriers of interstitials in oxides were of H, Li and He in TiO₂, SnO₂ and In₂O₃. The methods agreed far better with each other than with those. The search can miss a lower form or path, which no later method would mend, and a measured barrier can include trapping or be along a harder direction.", "methods": [{"method": "r²SCAN", "program": "dft", "how": "Plane-wave PAW DFT, on the host's r²SCAN lattice, with the supercell fixed and all atoms free. Forms were relaxed from many starts and joined by climbing-image elastic bands, in r²SCAN at 420 eV, in 96 sites with one mean-value k-point. The search then went on from its low forms and hops in 240 sites with the Γ point. In all it took 196 relaxations and 174 bands in r²SCAN. r²SCAN's barrier is from single points on the deciding structures, at 520 eV with one mean-value k-point. Those runs were made earlier, and aren't among the times below.", "known_error": "It missed 5 measured barriers in oxides by 0.42 eV on average (at worst 1.16 too low).", "barrier_eV": 3.82}, {"method": "HSE06", "program": "dft", "how": "r²SCAN's value, plus the change from r²SCAN to HSE06 in self-consistent single points, in 96 sites at 520 eV with one mean-value k-point.", "known_error": "It missed 5 measured barriers in oxides by 0.44 eV on average (at worst 1.17 too low).", "doubts": ["Some of these results are doubtful; see the notes after them."], "barrier_eV": 4.06, "notes_on_the_results": {"doubts": ["In earlier runs, with structures that HSE06 relaxed itself, its barrier was 3.87 eV, so r²SCAN's may not suit this or the later methods."]}}, {"method": "RPA+ on r²SCAN's orbitals", "program": "dft", "how": "r²SCAN's value, plus the change from r²SCAN to exact exchange with random-phase correlation and a local short-range correction, evaluated once on r²SCAN's orbitals. That is for the whole cell of 96 sites at 500 eV, without the cores' correlation, at the one k-point (½, ½, 0).", "known_error": "It missed 5 measured barriers in oxides by 0.47 eV on average (at worst 1.16 too low). Another k-point moved its change by up to 0.24 eV in a test with a small gap, and by 0.03 or less in four others.", "barrier_eV": 4.02, "each_run_with_its_scf": ["82.2 minutes on 60 vCPUs, with 39 GiB", "66.4 minutes on 60 vCPUs, with 39 GiB"]}, {"method": "RPA+ on HSE06's orbitals", "program": "dft", "how": "HSE06's value, plus the change from HSE06 to exact exchange with random-phase correlation and a local short-range correction, evaluated once on HSE06's orbitals. That is for the whole cell of 96 sites at 500 eV, without the cores' correlation, at the one k-point (½, ½, 0).", "known_error": "It missed 5 measured barriers in oxides by 0.47 eV on average (at worst 1.16 too low). Other k-points moved its change by up to 0.05 eV in five hops in Si and Ge.", "barrier_eV": 4.08, "each_run_with_its_scf": ["54.2 minutes on 60 vCPUs, with 62 GiB", "80.8 minutes on 60 vCPUs, with 63 GiB"]}, {"method": "CCSD(T) embedded in RPA+", "program": "dft", "how": "The value in RPA+ on HSE06's orbitals, plus the change when coupled cluster with singles, doubles and perturbative triples replaces it for a region around the defect, in the same cell and at the same k-point. It keeps about 8 to 11 virtual natural orbitals for each occupied one, with an MP2 correction for more. The rest of the crystal stays in RPA+.", "known_error": "It missed 5 measured barriers in oxides by 0.46 eV on average (at worst 1.13 too low). A larger region or more virtual orbitals moved it by up to 0.03 eV in five simple closed-shell hops.", "why_null": "It wasn't run, since a region of whole shells, with all the nearest neighbours of the atoms that change, would have over about 48 occupied orbitals, the limit that was set for these machines' memory.", "barrier_eV": null}], "structures": {"about": "r²SCAN's places in the smaller cell, in Å, of the atoms near the change, at the minimum and then at the saddle, where like atoms are paired by nearness. The saddle needn't lie beside the minimum, so the arrows needn't show a single hop, and an atom's periodic image may be nearer to the guest than the place that is shown.", "unit_cell_ang": [[5.114, 0.0, 0.0], [0.0, 5.182, 0.0], [-0.871, 0.0, 5.223]], "supercell_ang": [[-1.741, 0.0, 10.446], [9.357, 0.0, 5.223], [-0.871, 10.363, 5.223]], "atoms": ["Au 0.00 0.00 0.00 → -1.26 0.07 -2.58", "O -1.86 1.32 -2.43 → -1.37 1.95 -2.84", "Hf -0.80 -0.17 -3.70 → 0.08 0.03 -5.02", "O 0.07 -0.90 -1.76 → 0.04 -1.08 -1.71", "O -2.30 -1.35 -2.65 → -2.43 -1.51 -2.50", "O -0.07 0.90 1.76 → 0.06 0.86 1.84", "O -0.52 -1.70 0.86 → -0.52 -1.76 0.92", "O 0.52 1.70 -0.86 → 0.49 1.65 -0.81", "O 0.38 -1.72 -4.36 → 0.40 -1.83 -4.42", "O 0.99 0.86 -3.43 → 1.08 0.77 -3.45", "O -1.45 1.28 -5.05 → -1.46 1.31 -5.30", "Hf -1.30 2.86 -1.09 → -1.22 2.90 -1.01", "O 0.75 -0.86 -7.02 → 0.74 -0.78 -6.85", "O 1.36 1.72 -6.09 → 1.24 1.55 -5.94", "Hf -3.47 0.21 -1.49 → -3.70 0.14 -1.33", "Hf -3.03 2.40 -4.10 → -3.01 2.42 -4.20", "O -1.94 -1.23 -5.27 → -1.81 -1.22 -5.41", "O -2.38 3.85 -2.69 → -2.49 3.94 -2.72", "O -4.16 0.84 -3.43 → -3.98 0.81 -3.28", "Hf -2.01 -0.20 1.73 → -1.69 -0.19 1.52", "Hf 2.01 0.20 -1.73 → 1.78 0.21 -1.50", "O -2.38 1.27 0.18 → -2.32 1.25 0.04", "O 2.38 -1.27 -0.18 → 2.35 -1.26 -0.10", "O 0.40 3.47 -4.42 → 0.42 3.46 -4.46", "O -0.04 4.28 -1.80 → -0.07 4.34 -1.79", "Hf -0.39 -2.41 -6.25 → -0.38 -2.55 -6.37", "Hf 1.31 2.50 1.09 → 1.25 2.36 1.07", "Hf -1.31 -2.50 -1.09 → -1.28 -2.54 -0.94", "O 2.83 1.26 0.04 → 2.86 1.24 0.10", "O -2.83 -1.27 -0.04 → -2.83 -1.27 -0.03", "Hf -0.79 4.96 -3.68 → -0.80 4.92 -3.69", "Hf 2.54 0.17 -6.75 → 2.69 0.21 -6.83", "Hf -0.36 2.82 -6.28 → -0.40 2.89 -6.37", "O -4.63 1.75 -0.84 → -4.66 1.77 -0.79", "O -1.94 3.94 -5.30 → -1.93 3.93 -5.34", "Hf -2.66 0.22 -6.64 → -2.63 0.20 -6.81", "O -1.07 1.32 -7.63 → -0.99 1.36 -7.79"]}, "run_times": ["r²SCAN single point, in the DFT code, 2 runs (97 atoms): 15 to 19 s each on 16 vCPUs (AMD EPYC).", "HSE06 single point, in the DFT code, 2 runs (97 atoms): 80 to 96 s each on 16 vCPUs (AMD EPYC).", "RPA+ single point on r²SCAN's orbitals, in the DFT code, 2 runs (97 atoms): 3,987 to 4,934 s each on 60 vCPUs (Intel Xeon).", "RPA+ single point on HSE06's orbitals, in the DFT code, 2 runs (97 atoms): 3,255 to 4,848 s each on 60 vCPUs (AMD EPYC, Intel Xeon)."]}